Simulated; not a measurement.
{"formula": "SrV0.75Nb0.25O3", "space_group": "Pm-3m", "property": "random alloy", "of": {"alloy": "SrV1-xNbxO3", "x": 0.25}, "method": {"name": "r²SCAN+U (U = 1 eV on V) on a special quasirandom cell of 80 atoms, at 0 K and without the entropy of mixing; the gap is HSE06's without spin–orbit coupling, from that cell's highest filled level to its lowest empty one", "program": "The DFT code, and icet 4.0 for the arrangement", "known_error": "In our tests on seven magnetic oxides of Ti or V, HSE06's gap was 0.9 to 2.2 eV wider than the measured one."}, "notes": ["The gap is that of one small arrangement, whose outermost levels may lie on a few atoms, so it can differ in a larger cell.", "In our tests two codes' mixing energies differed by up to 1.3 meV per atom, which here would be 0.03 eV in the interaction parameter.", "HSE06 can hold up the moments of an open d shell, and open a false gap in a compound that is really a metal, or make a real gap far too wide.", "r²SCAN+U can choose the wrong magnetic order for an end member, or give one to a crystal that really has none.", "The cell holds only 4 Nb atoms, so it is a rough stand-in for a random alloy.", "The distances are means over each shared site's 6 nearest atoms.", "The formation energy is relative to fcc Sr (ferromagnetic in r²SCAN, unlike the real metal; the moments lower that metal by about 8 meV per Sr atom), V's fitted energy, bcc Nb and O₂'s fitted energy."], "caution": "Some of these results are doubtful; see the notes after them.", "values": {"band_gap_eV": 1.47, "mixing_energy_meV_per_atom": -64.2, "interaction_parameter_eV_per_shared_site": -1.712, "formation_energy_eV_per_atom": -3.063, "net_spin_moment_μB_per_atom": 0.2, "mean_sizes_of_spin_moments_in_atomic_spheres_μB": {"V": 1.04}, "density_g_per_cm3": 5.47, "volume_Å3_per_atom": 11.97, "volume_above_vegards_law_percent": 1.5, "mean_nearest_neighbour_distances_Å": {"V–O": 1.96, "Nb–O": 1.97}}, "structure": {"cell": {"a": 3.911}, "sites": [["Sr", "1a", 0, 0, 0], [{"V": 0.75, "Nb": 0.25}, "1b", 0.5, 0.5, 0.5], ["O", "3c", 0, 0.5, 0.5]], "relaxed_in": "r²SCAN+U", "starting_structure": "one between the relaxed SrVO3 and SrNbO3, both begun in the structure of SrVO3, which is a measured one from the Crystallography Open Database"}, "ground_state": {"method": "r²SCAN+U", "program": "dft", "energy_above_hull_meV_per_atom": 0}, "notes_on_the_results": {"notes": ["Those differ slightly, which adds to the error of any difference between the runs, and can by itself fail a check.", "By a learned potential, SrVO3 would distort in this structure and gain 10 meV per atom. Its energy and volume leave that out, while the alloy's cell was free to distort, so the mixing energy may be too low, and the departure from Vegard's law may be the distortion's.", "By a learned potential, SrNbO3 would distort in this structure and gain 7 meV per atom. Its energy and volume leave that out, while the alloy's cell was free to distort, so the mixing energy may be too low, and the departure from Vegard's law may be the distortion's.", "Among measured and predicted phases the hull is of Sr2NbVO6 (P2_1/c) and SrVO3 (Cmmm), and lies 64 meV per atom below the end members in this structure, from which the mixing energy is taken.", "The cell's spins were started in the ferromagnetic order that was found for SrVO3, with its ions' orbitals filled as in the end members. No other start was tried, so a lower state may exist, and a real alloy's spins may be disordered. The mixing energy is taken from each end member's own lowest state, which for SrNbO3 has no moments.", "A U can give moments to a compound with one d electron that really has none, as it does the metal SrVO₃, and VO₂, whose ions really pair. An end member here has similarly small moments, so the alloy's values may share that doubt.", "The structure is the supercell's average, in SrVO3's symmetry, and the atoms lie up to 0.30 Å from its sites. A learned potential took the relaxation's first steps, and DFT finished it."]}, "run_times": {"this_property": ["r²SCAN+U single point, 17 runs: from 3 s (5 atoms, 500 k-points, light settings) to 40 s (10 atoms, 810 k-points, spin-polarised) on 4 vCPUs, summing to 2.8 min.", "r²SCAN+U single point, 2 runs (20 atoms, spin-polarised): 10 s (256 k-points, light settings) and 18 s (512 k-points) on 16 vCPUs (AMD EPYC).", "r²SCAN+U search for the lowest filling of the orbitals, 3 runs (spin-polarised, light settings): from 1 s (5 atoms, 54 k-points) to 7.2 min (10 atoms, 32 k-points) on 4 vCPUs (Intel Xeon), summing to 7.5 min.", "r²SCAN+U relaxation, 2 runs (spin-polarised, 5 steps): 9 s (5 atoms, 686 k-points) and 21 s (10 atoms, 384 k-points) on 4 vCPUs (Intel Xeon 6975P-C).", "r²SCAN+U relaxation, 2 runs (spin-polarised): 29 s (10 atoms, 384 k-points, 5 steps) and 33 s (20 atoms, 512 k-points, 6 steps) on 16 vCPUs.", "r²SCAN+U single point, 5 runs (spin-polarised): from 4 s (5 atoms, 500 k-points, light settings) to 33 s (10 atoms, 72 k-points) on 4 vCPUs (Intel Xeon), summing to 92 s.", "r²SCAN+U relaxation (20 atoms, 196 k-points, spin-polarised, 6 steps): 50 s on 16 vCPUs (AMD EPYC).", "r²SCAN+U single point with band energies, 2 runs (5 atoms, 2,048 k-points, spin-polarised): 7 s (bands at 4 k-points) and 15 s (bands at 140 k-points) on 4 vCPUs (Intel Xeon).", "The learned potential PET-MAD, first guess at the structure, which DFT may not use (5 atoms): 14 s on 4 vCPUs (AMD EPYC).", "r²SCAN single point, 12 runs: from 5 s (5 atoms, 500 k-points, spin-polarised, light settings) to 10 s (10 atoms, 250 k-points, spin-polarised, light settings) on 4 vCPUs (AMD EPYC), summing to 83 s.", "r²SCAN relaxation (5 atoms, 9×9×9 k-mesh, 5 steps): 6 s on 4 vCPUs (AMD EPYC).", "r²SCAN single point with band energies (5 atoms, 1,372 k-points, bands at 140 k-points): 9 s on 4 vCPUs (AMD EPYC).", "The learned potential PET-OMat, relaxations of the shaken end members, with the choice of their supercell (80 atoms): 45 s on 4 vCPUs (Intel Xeon).", "icet and the learned potential PET-OMat, search for a special quasirandom structure, and its relaxation to start DFT from (80 atoms): 25 s on 4 vCPUs (Intel Xeon).", "r²SCAN+U relaxation, unconverged (80 atoms, 60 k-points, spin-polarised, 7 steps): 33 min on 16 vCPUs (AMD EPYC).", "r²SCAN+U relaxation (80 atoms, 60 k-points, spin-polarised, 6 steps): 15 min on 16 vCPUs (AMD EPYC).", "r²SCAN+U single point (80 atoms, 5×5×5 k-mesh, spin-polarised): 18 min on 16 vCPUs (AMD EPYC).", "r²SCAN+U single point with band energies, 3 runs (80 atoms, 5×5×5 k-mesh, spin-polarised): from 20 min (bands at 30 k-points) to 30 min (bands at 119 k-points) on 16 vCPUs (AMD EPYC), summing to 72 min.", "HSE06 single point with band energies (80 atoms, 8 k-points, bands at 3 k-points, spin-polarised): 5.3 h on 32 vCPUs (AMD EPYC).", "PBEsol+U single point, 2 runs (80 atoms, 4 k-points, spin-polarised): 21 to 31 s each on 16 vCPUs (AMD EPYC).", "PBEsol+U search for the lowest filling of the orbitals (80 atoms, 4 k-points, spin-polarised, light settings): 25 min on 16 vCPUs (Intel Xeon).", "HSE06 single point with band energies (80 atoms, 8 k-points, bands at 3 k-points, spin-polarised): 5.8 min on 32 vCPUs (Intel Xeon).", "Together these used 220 vCPU-hours.", "Its runs, timed or not, include those on its pure end members."]}}